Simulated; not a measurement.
{"formula": "GaTi3N2", "space_group": "P6_3/mmc", "property": "dilute substitutional solute", "of": {"solute": "Cu"}, "method": {"name": "r²SCAN supercell, relaxed in a fixed cell and corrected for its strain", "program": "dft", "known_error": "In pure non-magnetic metals, plain r²SCAN missed 22 measured heats of solution by 0.13 eV on average and up to 0.5, 32 changes of volume by 0.6 Å³ and up to 3.8, with transition metals' the worst, and 18 bindings with a vacancy by 0.07 eV and up to 0.2, and all three heats at saturation were 0.3 to 0.7 eV too high; no compound was checked."}, "notes": ["One atom of Cu took the place of one of Ga or Ti or N in a supercell of 108 atoms that repeats every 9.0 Å, and the atoms were relaxed in the fixed cell. Each of four unlike sites was calculated.", "An element's sites are numbered in the order in which the structure lists them."], "structure": {"cell": {"a": 2.998, "c": 18.118}, "sites": [["Ga", "2b", 0, 0, 0.25], ["Ti", "2a", 0, 0, 0], ["Ti", "4f", "1/3", "2/3", 0.1308], ["N", "4f", "1/3", "2/3", 0.5687]], "relaxed_in": "r²SCAN", "starting_structure": "a calculated one from the Open Quantum Materials Database"}, "values": {"replaces": "Ga", "heat_of_solution_from_its_element_eV": 0.52, "chemical_potential_of_the_replaced_atom_for_that_heat_from_its_element_eV": -0.75, "heat_of_solution_at_saturation_eV": 0.52, "change_of_volume_Å3_per_solute_atom": -0.4}, "ground_state": {"method": "r²SCAN", "program": "dft", "energy_above_hull_meV_per_atom": 21, "magnetic_order": "none"}, "notes_on_the_results": {"notes": ["Its heat of solution on Ga is 0.52 eV, counted from fcc Cu (space group Fm-3m). By these energies the host lies above a mixture of other phases, and so can't grow in equilibrium. The conditions that those would set stand in for its growth, and of them the one that favours the solute most is taken, with a chemical potential, counted from the element at 0 K, of −0.75 eV for Ga, in equilibrium with solid Ti₂GaN from the Materials Project, solid GaTi₄N₃ (structure by analogy) and solid Ti₆N₅ from Alexandria. The heat would be 1.62 eV on Ti2, 2.81 eV on N and 3.69 eV on Ti1, in the growth that favours each. So those differences needn't be site preferences. The Cu prefers the site of Ga to that of Ti2 by 1.73 eV where the host is grown poorest in Ga or N, and the site of Ga to that of Ti2 by 0.47 eV where it is poorest in Ti. None of the compounds of Cu that were calculated would form first in that growth, so the heat at saturation is the same. The higher the heat at saturation, the less dissolves. The host lies 21 meV per atom above its competing phases of other formulas, and is taken as level with them for the chemical potentials, which is a convention: setting them by the host and some of those phases could move a heat by many times that much.", "With the Cu on Ga, relaxing moves the nearest atoms: 6 Ti by 0.01 Å outwards; 6 Ga by 0.09 Å inwards. The Cu stays on the site, and as nearest neighbours has 6 Ti at 2.78 Å and 6 Ga at 2.91 Å. By the cell's stress and the host's bulk modulus, each atom of Cu would shrink the crystal by 0.4 Å³, or 4% of a mean atom's volume. The Cu has next to no moment.", "On Ti2 the Cu would change the volume by −0.3 Å³, and has 3 N at 2.39 Å and 3 Ga at 2.49 Å. On N it would change the volume by +11.8 Å³, and has 6 Ti at 2.20 to 2.44 Å. On Ti1 it would change the volume by +2.0 Å³, and has 6 N at 2.21 Å.", "No site between the atoms was calculated. Each cell was relaxed again after the Cu had been pushed 0.3 Å off its place, so that no symmetry could hold it. That gained no more than 0.02 eV. A lower form may still have been missed. Zero-point motion and the entropy of vibrations are left out."]}, "run_times": {"this_property": ["Choice of a supercell: 2 s on 16 vCPUs (AMD EPYC).", "r²SCAN single point, 3 runs (12 atoms, 1,764 k-points): 14 to 35 s each on 4 vCPUs, summing to 65 s.", "r²SCAN single point, 7 runs (108 atoms): from 97 s (18 k-points, spin-polarised) to 6.0 min (196 k-points) on 16 vCPUs, summing to 27 min.", "r²SCAN single point (108 atoms, 196 k-points): 9 s on one H100 GPU.", "r²SCAN relaxation in a fixed cell, 9 runs (108 atoms, 18 k-points): from 43 s (4 steps) to 6.7 min (5 steps) on 16 vCPUs, summing to 24 min.", "r²SCAN relaxation in a fixed cell, 3 runs (108 atoms, 18 k-points): from 5 s (5 steps) to 7 s (7 steps) on one H100 GPU, summing to 19 s.", "Together these used 14 vCPU-hours and 28 s of an H100.", "Its runs, timed or not, include those on the perfect crystal, but not any shared ones behind its elements' energies and its competing phases."]}}